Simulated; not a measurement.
{"formula": "Cs2PaIBr5", "space_group": "I4mm", "property": "band gap", "method": {"name": "HSE06, without phonons or spin–orbit coupling", "program": "dft", "known_error": "We have no test on such magnets, and in our tests on four magnetic dioxides of actinides HSE06 missed the measured gap by 0.3 eV on average."}, "notes": ["Whether the gap is direct is judged in the zone of the magnetic cell, which is twice as large as the crystal's primitive cell and folds its bands.", "Spin–orbit coupling, which is left out, splits a partly filled f shell, and may change this gap markedly.", "The remaining notes are on the crystal's structure and ground state.", "Few compounds of Pa have been made, so a missing competing phase is likelier than usual.", "A partly filled 5f shell has several states in r²SCAN, and a calculation can end in one that is up to 0.1 eV per atom above the lowest, with another gap and another ranking of the magnetic orders.", "r²SCAN puts the filled 5f levels of protactinium too high and the empty ones too low, so the real gap may be much wider than r²SCAN's, as it was by 1.5 to 2 eV in our tests of three dioxides.", "r²SCAN+rVV10 can choose the wrong magnetic order, or give one to a crystal that really has none."], "caution": "The crystal's structure or ground state is in some doubt; see the notes after the results.", "structure": {"cell": {"a": 7.898, "c": 11.294}, "sites": [["Cs", "4b", 0, 0.5, 0], ["Pa", "2a", 0, 0, 0.2475], ["I", "2a", 0, 0, 0.516], ["Br", "2a", 0, 0, -0.0001], ["Br", "8c", 0.2498, 0.2498, 0.2533]], "relaxed_in": "r²SCAN+rVV10", "starting_structure": "a calculated one from the Alexandria database"}, "values": {"band_gap_eV": 3.34, "gap_type": "direct", "least_direct_gap_eV": 3.34, "band_gap_with_spin_orbit_eV": null}, "ground_state": {"method": "r²SCAN+rVV10", "program": "dft", "energy_above_hull_meV_per_atom": 5, "band_gap_eV": 1.27, "band_gap_with_spin_orbit_eV": 1.04, "magnetic_order": "antiferromagnetic", "kind_of_order_is_decided_in_this_method": false}, "notes_on_the_results": {"notes": ["HSE06 with spin–orbit coupling isn't set up here for magnets. The change that the coupling makes in r²SCAN+rVV10 would leave a gap of 3.11 eV, but what it does to this partly filled shell there needn't hold in HSE06.", "The remaining notes are on the crystal's structure and ground state.", "The ground state's moments on protactinium are the spins alone, without the orbital moments that spin–orbit coupling brings. The real moments on protactinium, and their order, may be quite different, or they may vanish.", "The magnetic order is undecided, since the lowest states are too close to rank with confidence. The spins lie 7.9 Å or more apart and hardly couple, so they would be paramagnetic at all but the lowest temperatures.", "The gap depends on the order: in r²SCAN+rVV10 and on the same k-points, another state, with a net moment of 1.0 μB per formula unit, has a gap that is 0.08 eV narrower."]}, "run_times": {"this_property": ["HSE06 single point with band energies, 2 runs (18 atoms, 18 k-points, bands at 4 k-points, spin-polarised): 4.7 to 6.7 min each on 32 vCPUs (Intel Xeon).", "PBEsol+U single point, 2 runs (18 atoms, 4 k-points, spin-polarised): 8 to 11 s each on 4 vCPUs (AMD EPYC).", "PBEsol+U search for the lowest filling of the orbitals (18 atoms, 4 k-points, spin-polarised, light settings): 5 s on 4 vCPUs (AMD EPYC).", "Together these used 6.1 vCPU-hours."]}}